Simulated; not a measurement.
{"formula": "SrAg2SnSe3S", "space_group": "P1", "property": "second-order optical susceptibility", "method": {"name": "r²SCAN perturbation theory to third order, for the electrons at low frequency with the ions held, on the structure from r²SCAN+rVV10", "program": "The DFT code, with our own scripts for the figures over directions", "known_error": "The error of these figures isn't known, since our tests against measurement counted no such run."}, "notes": ["The response has local fields but no excitons, and keeps r²SCAN's own gap, which is about 0.3 eV on its k-mesh, though a mesh can miss the band edges.", "Where a cation has a lone pair, as Pb, Bi and Sn can, r²SCAN can greatly overstate the polar distortion, as it did in PbTiO₃ and Sn₂P₂S₆.", "The values leave out spin–orbit coupling.", "The remaining notes are on the crystal's structure and ground state.", "r²SCAN+rVV10 puts Cu's and Ag's filled d levels too high, so such a compound's gap is typically 0.6 to 1.1 eV too narrow, and can close."], "caution": "Some of these results are doubtful; see the notes after them.", "structure": {"cell": {"a": 6.435, "b": 6.463, "c": 6.484, "alpha": 104.26, "beta": 111.33, "gamma": 113.18}, "sites": [["Ag", "1a", 0, 0, 0], ["Ag", "1a", 0.0037, 0.6145, 0.647], ["Sr", "1a", 0.5048, 0.8215, 0.3325], ["Sn", "1a", 0.4916, 0.3194, 0.8288], ["Se", "1a", 0.4995, 0.9376, 0.854], ["Se", "1a", 0.5004, 0.3449, 0.4483], ["Se", "1a", 0.9067, 0.7069, 0.2103], ["S", "1a", 0.1046, 0.2967, 0.8168]], "relaxed_in": "r²SCAN+rVV10", "starting_structure": "a calculated one from the Open Quantum Materials Database"}, "values": {"powder_d_pm_per_V": null, "largest_d_with_pump_and_harmonic_polarised_alike_pm_per_V": null}, "ground_state": {"method": "r²SCAN+rVV10", "program": "dft", "energy_above_hull_meV_per_atom": 19, "magnetic_order": "none"}, "notes_on_the_results": {"notes": ["This run failed a check, so its figures are only in these notes, as calculated, and aren't given as values. In r²SCAN+rVV10 the gap is only 0.25 eV, under our limit of 0.3 eV, below which a response of third order may be far off. In r²SCAN+rVV10 the least direct gap is only 0.66 eV, under our limit of 0.7 eV, below which a response of third order depends strongly on the gap, and may not be converged.", "d = χ⁽²⁾/2 in pm/V, with x along a and y in the plane of a and b: d₁₃ = +13.3, d₁₂ = +13.2, d₁₁ = −8.39, d₂₃ = +7.92, d₁₄ = −6.72, d₁₆ = −4.79, d₃₃ = +2.91, d₃₁ = +1.66, d₃₂ = −1.45, d₂₂ = +0.23, and symmetry gives the rest.", "Kurtz and Perry's root mean square over orientations, as for a powder, is 14.8 pm/V. With the pump and its harmonic polarised alike, d reaches 24.8 pm/V, at θ = 48° from z and φ = −126° from x.", "The electrons' refractive index at low frequency is 2.489 for light polarised at θ = 49° from z and φ = 147° from x; 2.746 at θ = 41° from z and φ = −24° from x; 2.857 at θ = 86° from z and φ = −119° from x (x lies along a, and z is normal to a and b). Miller's ratio, the powder's d over the cube of the mean susceptibility of 6.30, is 0.059 pm/V. The run bounds its own numerical error at 0.02 pm/V in an entry of d."]}, "run_times": {"this_property": ["r²SCAN DFPT Raman tensors and χ⁽²⁾ with their ground state (8 atoms, 4×4×4 k-mesh, 9×9×9 k-mesh for the density and further k-points of its own for the field's response): 30 min on 16 vCPUs (Intel Xeon)."]}}